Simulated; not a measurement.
{"formula": "La2NiIn", "space_group": "P4/mmm", "property": "relaxed structure and formation energy", "method": {"name": "r²SCAN", "program": "dft", "known_error": "On alloys and other crystals with few anions or none in our tests, it missed measured formation enthalpies by 0.05 eV per atom and volumes by 1.5% on average. Its competing phases and elements may have used any of our builds. Put on one zero, their energies agreed within 0.13 meV per atom in nine of ten, but about one magnetic run in fifty ended in another state."}, "notes": ["A learned potential took the relaxation's first steps, and DFT finished it. No distortion of lower symmetry was looked for, except any that an order of spins or orbitals brings, so the crystal may be unstable against one.", "The hull is built from a list of measured and predicted phases of these elements, in the same method. Most of those were relaxed by a learned potential and then loosely by DFT, which in a few left the potential's cell as it was.", "In our tests the cohesive energies of 22 transition metals missed by 0.4 eV per atom on average, and a compound carries its elements' errors in proportion.", "The states at the Fermi level are averaged over about 0.1 eV.", "The formation energy is relative to double hcp La, ferromagnetic fcc Ni and tetragonal In.", "Our list of phases has no other structure of this formula, so none was compared."], "values": {"formation_energy_eV_per_atom": -0.39, "energy_above_hull_meV_per_atom": 85, "cohesive_energy_eV_per_atom": 4.12, "band_gap_eV": 0.0, "states_at_fermi_level_per_eV_per_atom": 0.68, "unenhanced_sommerfeld_coefficient_mJ_per_K2_per_mol_of_atoms": 1.61, "density_g_per_cm3": 7.13, "volume_Å3_per_atom": 26.29, "magnetic_order": "none", "dimensions_of_bonding": 3, "is_polar": false, "nearest_neighbours_Å": {"La–Ni": 3.05, "La–In": 3.48}, "neighbours": {"La": "4 Ni at 3.05 Å, 5 La (1 at 3.36 and 4 at 3.61 Å) and 4 In at 3.48 Å", "Ni": "8 La at 3.05 Å [cube]", "In": "8 La at 3.48 Å and 4 In at 3.61 Å"}, "shortest_distances_of_other_pairs_Å": {"Ni–Ni": 3.61}, "lowest_mixture_of_other_formulas": [{"formula": "La11Ni4In9", "space_group": "Cmmm", "share_of_atoms": 0.536, "formation_energy_eV_per_atom": -0.584, "structure_is_from": "the Materials Project"}, {"formula": "La12Ni6In", "space_group": "Im-3", "share_of_atoms": 0.297, "formation_energy_eV_per_atom": -0.293, "structure_is_by_analogy": true}, {"formula": "La2Ni2In", "space_group": "Cmmm", "share_of_atoms": 0.167, "formation_energy_eV_per_atom": -0.452, "structure_is_by_analogy": true}], "energy_above_that_mixture_meV_per_atom": 85}, "structure": {"cell": {"a": 3.608, "c": 8.081}, "sites": [["La", "2g", 0, 0, 0.2078], ["Ni", "1c", 0.5, 0.5, 0], ["In", "1d", 0.5, 0.5, 0.5]], "relaxed_in": "r²SCAN", "before_relaxation": {"source": "a calculated one from the Alexandria database", "space_group": "P4/mmm", "cell": {"a": 3.638, "c": 8.003}, "sites": [["La", "2g", 0, 0, 0.2102], ["Ni", "1c", 0.5, 0.5, 0], ["In", "1d", 0.5, 0.5, 0.5]]}}, "notes_on_the_results": {"notes": ["No lower state came from starting with parallel or opposed spins."]}, "run_times": {"relaxation_and_ground_state": ["The learned potential PET-OMat, first guess at the structure, which DFT may not use (4 atoms): 8 s on 4 vCPUs (AMD EPYC).", "r²SCAN single point, 12 runs: from 4 s (4 atoms, 294 k-points, light settings) to 30 s (8 atoms, 192 k-points, spin-polarised, light settings) on 4 vCPUs (AMD EPYC), summing to 2.1 min.", "r²SCAN relaxation (4 atoms, 384 k-points, 4 steps): 19 s on 4 vCPUs (AMD EPYC).", "r²SCAN relaxation (4 atoms, 1,944 k-points, 5 steps): 9 s on 16 vCPUs (AMD EPYC).", "r²SCAN single point with band energies (4 atoms, 432 k-points, bands at 205 k-points): 22 s on 4 vCPUs (AMD EPYC).", "Together these used 14 vCPU-minutes."]}}